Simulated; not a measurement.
{"formula": "HfZr3Sn2", "space_group": "P-4m2", "property": "magnetic ground state among collinear orders", "method": {"name": "r²SCAN", "program": "dft", "known_error": "On metals with no moment on V to Ni or in an f shell in our tests, it told rightly whether a magnet has a net moment or is an antiferromagnet in 4 of 7, gave moments to 7 of 18 that have no magnetic order, and made weak magnets' moments several times too large. Its competing phases and elements may have used any of our builds. Put on one zero, their energies agreed within 0.13 meV per atom in nine of ten, but about one magnetic run in fifty ended in another state."}, "notes": ["The moments are spins alone, and a site's is that within a sphere whose radius is about 0.4 of its atom's shortest bond.", "A label such as Zr1 counts that element's sites, in the structure's order.", "The values with spin–orbit coupling rest on a further run, with no atom moved and the spins started along c. All the others leave it out."], "caution": "Some of these results are doubtful; see the notes after them.", "values": {"magnetic_order": "antiferromagnetic", "kind_of_order_is_decided_in_this_method": false, "net_moment_μB_per_formula_unit": 0.0, "site_moments_μB": {"Zr1": [0.24, -0.24]}, "with_spin_orbit": {"sizes_of_spin_moments_μB": {"Zr": {"from": 0.0, "to": 0.27}}}, "without_it_on_the_same_k_points": {"sizes_of_spin_moments_μB": {"Zr": {"from": 0.0, "to": 0.27}}}, "list_of_orders": [{"order": "the ground state's order (spins opposed in half of the Zr1–Zr1 pairs at 4.14 Å and none at 8.00 Å)", "energy_meV_per_magnetic_atom": -4.0}, {"order": "spins opposed in half of the Zr1–Zr1 pairs at 4.14 Å and all at 8.00 Å", "energy_meV_per_magnetic_atom": -1.7}, {"order": "no moments", "energy_meV_per_magnetic_atom": 0}]}, "structure": {"cell": {"a": 4.143, "c": 7.998}, "sites": [["Hf", "1a", 0, 0, 0], ["Zr", "1b", 0.5, 0.5, 0], ["Zr", "2g", 0, 0.5, 0.3531], ["Sn", "2g", 0, 0.5, 0.7233]], "relaxed_in": "r²SCAN", "starting_structure": "a calculated one from the Alexandria database"}, "ground_state": {"method": "r²SCAN", "program": "dft", "energy_above_hull_meV_per_atom": 61}, "notes_on_the_results": {"notes": ["By their coarse meshes of k-points, the list's energies can be several meV off.", "The magnetic order is undecided, since the lowest states are too close to rank with confidence. The values are for one of them. Spins are opposed in half of the Zr1–Zr1 pairs at 4.14 Å and in all at 5.86 Å. The spins form alternating (100) layers, 4.1 Å apart. Only some starts reach its moments, and DFT often gives such a metal moments that the real one lacks, so this one's may not be real.", "This is the lowest state found from eight collinear starts. The list's distances and energies, per magnetic atom, are from rougher runs with fewer k-points, on the structure relaxed from parallel spins. With the full k-points, and relaxed only where that promised a gain, this state lies 2.1 meV per magnetic atom below the state without moments. Relaxing this order promised next to no gain, so its structure is the one to which the parallel start relaxed. The atoms that count as magnetic here are 1/3 of the Zr."]}}